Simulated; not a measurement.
{"fragment": "cyclo[CH(SiI2)CHCHCHCH]", "formula": "SiC5H5I2", "face": "δ-Ni₂Si(100)", "about": "Part of a network of reactions for the thermal atomic layer deposition of Ni2Si on itself. The slab was cut from the crystal at rev-vdW-DF2's lattice (a = 5.016, b = 3.715, c = 7.040 Å), and is 6.9 Å thick, with its lowest 44% of atoms held and Ni outermost. In rev-vdW-DF2 it had the lowest surface energy, by only 1 to 3%, of 57 endings of 9 low-index faces that aren't polar, each in its smallest cell, at chemical potentials midway between those of the film's equilibria with its two neighbouring solids. In rev-vdW-DF2's tests of this slab with Cl, CO and an adatom, a finer k-mesh than the energies' moved an energy of adsorption by up to 0.007 eV (0.5%), a wider cell (where the site was the same) by 0.009 eV (0.7%), and more held layers by 0.07 eV (5.0%), where the percentages are of those energies' mean size. The film is taken to be this form of the crystal, though it may grow in another, or be amorphous.", "method": "Plane-wave PAW DFT. rev-vdW-DF2 made the structures and vibrations, from starts that learned potentials proposed, and r²SCAN+rVV10, optB88-vdW and RPBE are single points on those structures. optB88-vdW is close kin to rev-vdW-DF2, so their agreement shows little, and RPBE has no dispersion, so it binds large fragments too weakly. A star marks what is adsorbed. Each fragment is alone in its cell on a clean face, where a film that grows is crowded and rough. Energies are electronic, with no zero-point energy unless they say so. The slab is Ni48Si24, with its lowest 32 atoms held, in a cell of 1.05 nm² by 22.5 Å, with a dipole correction. Its k-mesh is 2×2 shifted for structures and 3×3 for energies, which are extrapolated from a Gaussian smearing of 0.2 eV. Each energy had a search for lower electronic states. rev-vdW-DF2's also tested for a magnet, and the other methods have spin only where it found one. Free molecules and solids were relaxed in rev-vdW-DF2 too, in cells and meshes of their own, and each method has one cutoff for them and the slab. Atoms count as bonded within 1.22 times the sum of their covalent radii plus 0.1 Å, and hollows of different stacking aren't told apart. Wavenumbers are with the slab held still, so by the reduced mass the stretch of a bond to one of its atoms is too low, by up to about half where that atom is much the lighter.", "search": "The learned potential PET-MAD relaxed 112 starts, which were made by docking it at random sites. It then tried 96 changes to the lowest. Another learned potential relaxed 144 more starts. DFT relaxed 3 of the proposed structures.", "known_errors": ["Against 9 binding energies of H, O and small molecules on Ru, Rh and Ir, derived from measurements, the mean absolute error was 0.33 eV (29% of the mean size) in rev-vdW-DF2, 0.49 (43%) in r²SCAN+rVV10, 0.33 (29%) in optB88-vdW and 0.29 (25%) in RPBE. In rev-vdW-DF2, all of them were too strong. RPBE's error is mostly that of NH₃ and two alkanes, which it binds too weakly or not at all. In rev-vdW-DF2, 7 differences between them of over 0.2 eV (0.61 on average) were 25% off, and 100% had the right sign. So rev-vdW-DF2 missed our pass mark (0.2 eV and 25%, with differences under 50% off and 85% right in sign). Trends between faces are barely tested. No measured case had a halogen, a precursor or a large ligand, or was on Mo or a compound.", "A random 75 early fragments were searched again, about three times as hard and from another seed. In rev-vdW-DF2 that found a state over 0.1 eV lower (3% of a mean formation energy) in 6 of them, by at most 0.8 eV. The larger ones among them had had about 50 to 65 starts on PET-MAD, where later ones have 112."], "first_starts_that_became_something_else_on_PET-MAD": {"cyclo[CH(SiI)CHCHCHCH]* + I*": 27, "cyclo[CH(Si)CHCHCHCH]* + 2 I*": 12, "[CH]1[CH][CH]2[Si][CH]2[CH]1* + 2 I*": 6, "[I][Si]1[CH]2[CH][CH][CH][CH]21* + I*": 3, "others": 4}, "formation_energy_eV": {"reaction": "2 HI(g) + SiH4(g) + 5 CH4(g) → cyclo[CH(SiI2)CHCHCHCH]* + 10.5 H2(g)", "rev-vdW-DF2": 0.73, "r²SCAN+rVV10": 1.05, "optB88-vdW": 0.93, "RPBE": 3.63, "range": "2.90 eV, 183% of their mean size (0.32 eV without RPBE)", "signs": "agree"}, "in_rev-vdW-DF2": {"bonded": "I to 1 Ni (×2); Si to 3 Ni and 2 Si; C to 1 Ni (×4)", "bonds_to_the_slab_Å": {"I1–Ni(s)": [2.53], "Si2–Ni(s)": [2.28, 2.28, 2.39], "Si2–Si(s)": [2.83, 2.83], "I3–Ni(s)": [2.53], "C6–Ni(s)": [2.07], "C8–Ni(s)": [2.12], "C10–Ni(s)": [2.12], "C12–Ni(s)": [2.07]}, "own_bonds_Å": {"I1–Si2": 2.82, "Si2–I3": 2.82, "Si2–C4": 1.94, "C4–C6": 1.52, "C6–C8": 1.43, "C8–C10": 1.5, "C4–C12": 1.52, "C10–C12": 1.43}, "bader_charge_e": -0.25, "bader_charges_e": {"I1": -0.31, "Si2": 1.19, "I3": -0.31, "C4": -0.58, "C6": -0.12, "C8": -0.14, "C10": -0.14, "C12": -0.12}, "work_function_eV": {"clean": 4.95, "with_it": 4.61}, "d_band_centre_of_the_bonded_atoms_when_clean_eV": -1.57, "largest_move_of_a_slab_atom_Å": 0.51, "wavenumbers_cm-1": "18 36 41 63 114 118 137 160 221 234 240 316 337 363 410 552 646 718 747 769 771 855 901 917 944 954 1030 1037 1045 1155 1208 1260 1305 1332 2886 2958 2970 3062 3064", "poses_and_their_eV_above_it_on_the_structures_mesh": [["I to 1 Ni (×2); Si to 3 Ni and 2 Si; C to 1 Ni (×4)", 0.0], ["Si to 2 Ni and 1 Si; I to 1 Ni; C to 1 Ni (×4)", 0.26]], "structure_Å": "I1 0.00 0.00 2.61; Si2 -2.29 0.50 1.04; I3 -2.91 2.76 2.61; C4 -3.49 -0.76 1.91; H5 -3.30 -0.56 2.98; C6 -3.23 -2.24 1.67; H7 -2.36 -2.71 2.13; C8 -4.49 -2.91 1.57; H9 -4.68 -3.89 2.03; C10 -5.58 -1.88 1.57; H11 -6.55 -2.12 2.03; C12 -4.98 -0.59 1.67; H13 -5.49 0.26 2.13; Ni(s) -0.27 0.05 0.09; Ni(s) -2.25 0.54 -1.35; Si(s) -1.70 -1.65 -0.71; Si(s) -4.47 0.98 -0.71; Ni(s) -2.85 2.49 0.09; Ni(s) -3.34 -3.14 -0.19; Ni(s) -5.87 -0.74 -0.20"}, "run_times": ["a search for a fragment's poses with the learned potential PET-MAD (85 atoms): 629 s on 16 vCPUs (AMD EPYC).", "relaxations with a learned potential, and not DFT (85 atoms): 25 s on one shared H100.", "rev-vdW-DF2 relaxation of a slab, 4 runs (72 to 85 atoms): 23 to 274 s each on 16 vCPUs (AMD EPYC, Intel Xeon).", "rev-vdW-DF2 single point on a slab, with a search for lower electronic states, 3 runs (72 to 85 atoms): 21 to 293 s each on 16 vCPUs (AMD EPYC, Intel Xeon).", "r²SCAN+rVV10 single point on a slab, with a search for lower electronic states, 2 runs (72 to 85 atoms): 89 to 390 s each on 16 vCPUs (AMD EPYC, Intel Xeon).", "optB88-vdW single point on a slab, with a search for lower electronic states, 2 runs (72 to 85 atoms): 32 to 331 s each on 16 vCPUs (AMD EPYC, Intel Xeon).", "RPBE single point on a slab, with a search for lower electronic states, 2 runs (72 to 85 atoms): 26 to 53 s each on 16 vCPUs (AMD EPYC, Intel Xeon).", "rev-vdW-DF2 force constants of an adsorbate by finite differences in the DFT code, 3 runs (85 atoms): 463 to 1,176 s each on 16 vCPUs (Intel Xeon)."]}